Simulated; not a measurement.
{"formula": "MgCdSn2As4", "space_group": "I-4", "property": "point defect", "of": {"defect": "Sb on Sn's site", "site": ["Sn", "2d", 0, 0.5, 0.75]}, "method": {"name": "r²SCAN+rVV10 supercell at one k-point, searched from several starting structures in PBEsol, corrected for its size, and set against HSE06's band edges", "program": "VASP 6.6.1, with our DFT code for the band edges and the permittivity, and pydefect 0.10.1 for the correction", "known_error": "Twenty donors' levels were 0.15 eV from measured ones on average, but the seven deeper than 0.1 eV were 0.4 off and the worst 1.4; formation energies were 0.5 eV off for Schottky and Frenkel pairs, nearly all in halides, and a like calculation of neutral oxygen vacancies was 0.8 eV off."}, "notes": ["Only the nearest neighbours are listed, so longer bonds may be left out."], "caution": "Some of these results are doubtful; see the notes after them.", "structure": {"cell": {"a": 6.094, "c": 11.909}, "sites": [["Mg", "2a", 0, 0, 0], ["Cd", "2c", 0, 0.5, 0.25], ["Sn", "2b", 0, 0, 0.5], ["Sn", "2d", 0, 0.5, 0.75], ["As", "8g", 0.2469, 0.2521, 0.8765]], "relaxed_in": "r²SCAN+rVV10", "starting_structure": "a calculated one from the Open Quantum Materials Database"}, "values": {"host_band_gap_eV": 0.84, "stable_charges": [1, 0], "transition_levels": [{"charges": "+1/0", "above_valence_band_eV": 0.83, "below_conduction_band_eV": 0.01, "kind": "shallow donor"}], "formation_energy_with_fermi_level_at_valence_band_top_eV": {"+1": 0.12, "0": 0.96}, "formation_energy_with_fermi_level_in_mid_gap_eV": 0.54, "growth_for_these_energies": {"favours_the_defect": "most", "chemical_potentials_from_elements_at_0_K_eV": {"Sb": 0.0, "Sn": -0.22}, "in_equilibrium_with": ["elemental Sb", "solid MgSnAs₂ from the Materials Project", "solid Mg₃As₂ from the Materials Project", "solid MgAs₄ from the Materials Project"]}}, "ground_state": {"method": "r²SCAN+rVV10", "program": "our DFT code", "energy_above_hull_meV_per_atom": 0, "magnetic_order": "none"}, "notes_on_the_results": {"notes": ["Charges from +1 to −1 were calculated, in a supercell of 48 atoms whose images lie 11.3 Å apart. There, at one mean-value k-point, away from Γ, VASP relaxed ten defect structures with PBEsol, and then, with r²SCAN+rVV10, the best at each charge that the defect held. A relaxation stops, often at its first step in the second functional, once it is predicted to gain under 4 meV more in the first or 8 meV in the second, and that gain is counted. One that runs out of steps may have up to 50 meV left. The size correction (after Kumagai and Oba) uses a static permittivity of 13.8 to 14.3 by axis. Of two sites it is on the one that is lowest at a charge of +1, by 0.01 eV in PBEsol. Its other charges were started only there, and on another site its levels may differ.", "Aligned by the mean electrostatic potential, HSE06's valence-band top lies 0.16 eV below r²SCAN+rVV10's, and its conduction-band bottom 0.15 eV above r²SCAN+rVV10's, whose gap is 0.53 eV with the supercell's settings. These values leave out spin–orbit coupling, which narrows the ground state's gap by 0.08 eV. Unless it is said below, a deep level stays put while those edges move, so its depth changes by that edge's shift.", "The level (+1/0) is shallow: no deeper state of its electron was found by a search that began in PBEsol, and a hydrogen-like model with a calculated band mass of 0.077 free-electron masses binds it by under 0.01 eV.", "At a charge of +1, it has 4 As at 2.62 Å, where Sn had 4 As at 2.61 Å.", "With the Fermi level at the valence-band top, the formation energy is 2.52 eV at a charge of −1. By these runs that charge is never stable, and in a larger cell the defect may not keep it.", "The remaining notes are on the crystal's structure and ground state.", "At its size, the gap in r²SCAN+rVV10 is typically 20 to 40% too narrow, by our tests, and can be under half the real one."]}, "run_times": {"this_property": ["Our DFT code, r²SCAN single point, 2 runs (8 atoms): 11 s (4×4×4 k-mesh) and 19 s (200 k-points) on 4 vCPUs (AMD EPYC).", "Our DFT code, r²SCAN single point with band energies, 3 runs (8 atoms, 5×5×5 k-mesh): from 12 s (bands at 3 k-points) to 30 s (bands at 97 k-points) on 4 vCPUs (AMD EPYC), summing to 56 s.", "Our DFT code, HSE06 single point (8 atoms, 75 k-points): 43 s on 16 vCPUs (AMD EPYC).", "Our DFT code, r²SCAN DFPT Γ-point phonons, permittivity and Born charges with their ground state (8 atoms, 200 k-points, further k-points of its own for the field's response): 2.8 min on 16 vCPUs (AMD EPYC).", "pydefect, finite-size charge corrections, 14 runs: 2 to 3 s each on 4 vCPUs, summing to 33 s.", "Its runs, timed or not, include those on the perfect crystal, and any on an element, but not those behind its hull of competing phases."]}}